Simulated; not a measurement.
{"formula": "VAuGa", "space_group": "P2_1/m", "property": "electric field gradients and quadrupole couplings", "method": {"name": "r²SCAN", "program": "dft", "known_error": "These runs use the DFT code's usual PAW data, as the ground state did."}, "notes": ["The gradients are for atoms at rest. Vzz is the tensor's principal value of largest size. A coupling is the size of eQVzz/h, for the isotope's tabulated quadrupole moment Q (Stone, IAEA, INDC(NDS)-0833, 2021).", "Spin–orbit coupling is left out, which can move the gradients at and beside Au. In our tests it moved some heavy elements' by next to nothing, and Bi's in Bi₂Se₃ by over half.", "The gradients are those of the magnetic state, whose order, uneven filling of the orbitals or slight distortion can give a site a gradient or an asymmetry that the structure's symmetry forbids. Where it makes a site's atoms differ, the largest is given. An NQR line leaves out the hyperfine field of that order, which would split it.", "The remaining notes are on the crystal's structure and ground state.", "r²SCAN's large moments on V made several metals' volumes over 5% too large in our tests."], "caution": "Some of these results are doubtful; see the notes after them.", "values": {"sites": {"V": {"Vzz_1e21_V_per_m2": -0.3, "asymmetry": 0.32, "isotope": "51V", "quadrupole_coupling_size_MHz": 0.372, "highest_NQR_line_MHz": 0.079}, "Au": {"Vzz_1e21_V_per_m2": -18.8, "asymmetry": 0.31, "Vzz_axis": "towards a neighbouring Ga", "isotope": "197Au", "quadrupole_coupling_size_MHz": 248, "highest_NQR_line_MHz": 126}, "Ga": {"Vzz_1e21_V_per_m2": -5.84, "asymmetry": 0.31, "isotope": "69Ga", "quadrupole_coupling_size_MHz": 24.1, "highest_NQR_line_MHz": 12.3}}}, "structure": {"cell": {"a": 4.055, "b": 3.621, "c": 6.55, "beta": 101.96}, "sites": [["V", "2e", 0.2458, 0.25, 0.498], ["Au", "2e", 0.8379, 0.25, 0.8292], ["Ga", "2e", 0.6566, 0.25, 0.1917]], "relaxed_in": "r²SCAN", "starting_structure": "a calculated one from the Alexandria database"}, "ground_state": {"method": "r²SCAN", "program": "dft", "energy_above_hull_meV_per_atom": 0, "magnetic_order": "antiferromagnetic"}, "notes_on_the_results": {"notes": ["By Löwdin's projections in the DFT code, Au's d orbitals hold 9.55 electrons, and dxy + dx²−y² − (dxz + dyz)/2 − dz² is +0.02, with z along the axis of Vzz. These counts move charge from anions to cations, so they compare only between sites with like neighbours, and to about 0.03 electron. A positive imbalance makes Vzz more positive, but uneven p orbitals, which aren't counted, often outweigh it.", "The gradient at Au is less sure than the known error says. Those of linear gold(I) were 11 to 38% too small, and those of square-planar gold(III) up to 1.9 mm/s off, most of all where the measured one is near zero.", "At V and Ga, a coarser mesh of k-points may change the gradient by up to a quarter, or by 0.04 × 10²¹ V/m² where it is small.", "The remaining notes are on the crystal's structure and ground state.", "Only some starts reach its moments, and DFT often gives such a metal moments that the real one lacks, so this one's may not be real."]}, "run_times": {"this_property": ["r²SCAN single point with electric field gradients (6 atoms, 4,160 k-points, spin-polarised): 2.7 min on 16 vCPUs (Intel Xeon).", "r²SCAN single point with electric field gradients on a coarser k-mesh as a check (6 atoms, 2,016 k-points, spin-polarised): 2.4 min on 16 vCPUs (Intel Xeon).", "r²SCAN single point (6 atoms, 910 k-points, spin-polarised): 74 s on 16 vCPUs (Intel Xeon).", "Together these used 1.7 vCPU-hours."]}}